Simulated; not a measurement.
{"formula": "Ba2MnWO6", "space_group": "Fm-3m", "property": "orbital make-up of the electronic states", "method": {"name": "r²SCAN+U (U = 1.7 eV on Mn and 3 eV on W), with Löwdin's projections of the states", "program": "our DFT code", "known_error": "In our tests on eleven compounds of Cr to Ni, VASP's U, which acts on other orbitals than our DFT code's, gave the d states 1 to 9 points more of the valence edge, in one made the lowest empty state another band's, and moved the d states' centre up by up to 0.4 eV and the anion's p down by up to 0.6 in the five where those were compared, while another choice of orbitals often changes a share by 10 to 60% of itself."}, "notes": ["Our DFT code projects the states on free atoms' orbitals, made orthogonal by Löwdin's method, and our own script averages over energy, so counts and shares are approximate.", "A shell's centre is the mean energy of the middle 80% of its filled states, over all its element's atoms, and its marks are the means around their 10% and 90% points. Its count includes its share of the bonds, so a formally empty shell has one too.", "What a shell has below the lowest energy that is counted, as in the 2s bands of N, O and F, is left out, so its count can be short.", "Energies are from the valence-band top, and states are counted down to −12 eV, or −17 for Ba 5p. A shell may have gaps between its marks, so its centre is a mean and needn't be a level. Weight in a distant band can pull a mark far out, and the centre too.", "The U lowers the filled states of the shell that it acts on and raises the empty ones, so these figures depend on its size.", "The shares of the highest filled and the lowest empty state are means over any states that are degenerate with them. Those within 0.3 eV can differ, since a flatter band nearby can outweigh that state.", "The rest of the states lies in shells that aren't named, such as most elements' outer s, or in no orbital, as between the atoms. Most metals' empty p shells aren't projected on, so their neighbours' counts and shares take in part of that weight.", "The empty d shell of Ba is projected on for the shares, and not for the counts.", "The d shell of Ba is wide enough to take in part of the neighbours' states, so its weight in the filled states can be too high.", "These states are calculated without spin–orbit coupling, which would split Ba 5p and W 5d.", "The remaining notes are on the crystal's structure and ground state.", "In our tests on oxides of divalent Mn or Ni, the gap in r²SCAN with a U was mostly too narrow, by up to 1.8 eV.", "r²SCAN+U can choose the wrong magnetic order, or give one to a crystal that really has none."], "structure": {"cell": {"a": 8.222}, "sites": [["Ba", "8c", 0.25, 0.25, 0.25], ["Mn", "4a", 0, 0, 0], ["W", "4b", 0.5, 0.5, 0.5], ["O", "24e", 0.2656, 0, 0]], "relaxed_in": "r²SCAN+U (U = 1.7 eV on Mn and 3 eV on W)", "starting_structure": "a calculated one from the Materials Project"}, "values": {"filled_shells": {"Ba 5p": {"electrons_per_atom": 5.9, "centre_eV": -11.52, "lower_mark_eV": -11.8, "upper_mark_eV": -10.4}, "Mn 3d": {"electrons_per_atom": 5.2, "centre_eV": -2.1, "lower_mark_eV": -4.6, "upper_mark_eV": -0.1}, "W 5d": {"electrons_per_atom": 3.0, "centre_eV": -4.99, "lower_mark_eV": -6.1, "upper_mark_eV": -3.9}, "O 2p": {"electrons_per_atom": 5.1, "centre_eV": -3.08, "lower_mark_eV": -5.5, "upper_mark_eV": -1.3}}, "shares_within_0.3_eV_of_the_valence_band_top_percent": {"Mn 3d": 55, "O 2p": 38, "W 5d": 2, "the rest": 5}, "shares_within_0.3_eV_of_the_conduction_band_bottom_percent": {"W 5d": 59, "O 2p": 19, "Ba 5d": 10, "Mn 3d": 7, "the rest": 5}, "shares_of_the_highest_filled_state_percent": {"Mn 3d": 55, "O 2p": 39, "W 5d": 1, "the rest": 5}, "shares_of_the_lowest_empty_state_percent": {"W 5d": 62, "Ba 5d": 13, "O 2p": 13, "Mn 3d": 8, "the rest": 4}}, "ground_state": {"method": "r²SCAN+U", "program": "our DFT code", "energy_above_hull_meV_per_atom": 0, "magnetic_order": "antiferromagnetic"}, "notes_on_the_results": {"notes": ["The highest energy at which Ba 5p holds most of the states is −11.26 eV, and the next band begins 4.80 eV above that."]}, "run_times": {"this_property": ["Our DFT code, r²SCAN+U single point with density of states, 2 runs (20 atoms, 5×5×5 k-mesh, 11×11×11 k-mesh for the density of states, spin-polarised): 44 to 47 s each on 16 vCPUs (AMD EPYC).", "Of these, the runs added for the analysis of the shells used 12 vCPU-minutes.", "Of these, the runs added for the analysis of the band edges used 13 vCPU-minutes."]}}